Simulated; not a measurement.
{"formula": "MoPt", "space_group": "Pmma", "property": "lattice thermal conductivity", "of": {"temperature_K": 600}, "method": {"name": "the phonons' Boltzmann equation with three-phonon, four-phonon and isotope scattering but none by electrons, and wave-like tunnelling between branches, on forces from r²SCAN", "program": "The DFT code, phono3py 4.13 and FourPhonon 1.3, with our own scripts for the force constants", "known_error": "In our test on six metals, against the lattice's part in published calculations that have the electrons' scattering, three came within 15% and three were about 2 to 4 times too high, and four carbides and nitrides that we checked for their high values were 4 to 9 times too high."}, "notes": ["The conductivity is a mean over directions, for the perfect lattice as it is at 0 K, whether or not that survives to this temperature.", "The force constants were fitted to the forces in 128 randomly displaced supercells, without the long-range forces of Born charges, which need a gap.", "In r²SCAN the crystal has no gap, or one of under 0.1 eV. Heat that electrons carry, which is most of a good metal's, is left out, and so is their scattering of phonons. In our test, InAs, InSb and black phosphorus, whose calculated gaps are under 0.1 eV, came within 13% of their measured conductivities. Cu, TiC and θ-TaN came within 15% of the lattice's part in published calculations that have that scattering, but W was 4 times as high. Al was about 2 to 3.5 times as high as published even without it.", "The strongest bonds set the cubic forces' share, which says little of a loosely held atom.", "The carriers' medians are weighted by the heat that each mode carries, and that of the free path needn't be the product of the other two. These medians follow whichever modes still carry the heat, so more scattering can raise them.", "The carriers' speed along a direction is only its part that way, and the figures that name no direction are of the mean.", "Branches are counted from the lowest at each wavevector.", "The phonons' mesh has 3,887 wavevectors, and a listed mode's share of the heat is that of all its equivalent wavevectors together. The modes nearest Γ also stand for the longer waves that the mesh misses, so their shares, and those of the lowest frequencies, depend on the mesh. The four-phonon rates are sampled at random, so the lifetime and share of a mode that is scattered mostly that way can be far off.", "Tunnelling between branches is in the conductivity, and is left out of the shares of the heat and of the medians. Tunnelling isn't calculated again for any figure in grains, with one isotope or without four-phonon scattering.", "The grains' walls are taken to scatter every phonon.", "The heat capacity and the diffusivity too are the vibrations' alone.", "The supercells' electrons are smeared by 0.2 eV, which weakens any anomaly that comes from the Fermi surface.", "Wavevectors q are in the reciprocal axes of the conventional cell.", "The values leave out spin–orbit coupling."], "values": {"conductivity_W_per_m_K": 7.5, "conductivity_by_axis_W_per_m_K": {"a": 5.3, "b": 13, "c": 4.1}, "isotopically_pure_conductivity_W_per_m_K": 7.9, "conductivity_in_100_nm_grains_W_per_m_K": 6.2, "lattice_thermal_diffusivity_mm2_per_s": 2.8, "isochoric_heat_capacity_MJ_per_m3_K": 2.7, "heat_carriers": {"median_free_path_nm": 12, "median_speed_km_per_s": 2.2, "median_lifetime_ps": 5.8, "percent_of_heat_capacity_that_carries_half_the_heat": 6.1}, "heat_carriers_along_the_best_direction": {"median_speed_km_per_s": 1.9, "median_lifetime_ps": 5.4, "percent_of_heat_capacity_that_carries_half_the_heat": 5.6}, "heat_carriers_along_the_worst_direction": {"median_speed_km_per_s": 1.7, "median_lifetime_ps": 7.2, "percent_of_heat_capacity_that_carries_half_the_heat": 1.0}, "frequency_below_which_heat_is_carried_cm-1": {"50%": 112, "90%": 184}, "percent_of_heat_by_frequency_cm-1": {"0 to 50": 18, "50 to 75": 13, "75 to 100": 13, "100 to 125": 11, "125 to 150": 14, "150 to 175": 17, "175 to 200": 9, "200 to 225": 4, "over 225": 1}, "percent_of_heat_by_branch": {"1": 15, "2": 15, "3": 24, "4": 7, "5": 9, "6": 7, "7 to 12": 23}, "modes_that_carry_the_most_heat": [{"branch": 3, "at": "q = (1/13, 1/23, 1/13)", "equivalent_wavevectors": 8, "frequency_cm-1": 49, "speed_km_per_s": 5.0, "lifetime_ps": 16, "percent_of_heat": 1.2}, {"branch": 3, "at": "q = (1/13, 0, 1/13)", "equivalent_wavevectors": 4, "frequency_cm-1": 42, "speed_km_per_s": 5.2, "lifetime_ps": 25, "percent_of_heat": 1.1}, {"branch": 3, "at": "q = (0, 0, 1/13)", "equivalent_wavevectors": 2, "frequency_cm-1": 28, "speed_km_per_s": 5.4, "lifetime_ps": 41, "percent_of_heat": 1.1}, {"branch": 3, "at": "q = (1/13, 1/23, 0)", "equivalent_wavevectors": 4, "frequency_cm-1": 42, "speed_km_per_s": 5.2, "lifetime_ps": 20, "percent_of_heat": 0.9}, {"branch": 3, "at": "q = (0, 1/23, 1/13)", "equivalent_wavevectors": 4, "frequency_cm-1": 39, "speed_km_per_s": 5.2, "lifetime_ps": 21, "percent_of_heat": 0.9}, {"branch": 3, "at": "q = (1/13, 0, 0)", "equivalent_wavevectors": 2, "frequency_cm-1": 34, "speed_km_per_s": 5.8, "lifetime_ps": 25, "percent_of_heat": 0.9}, {"branch": 3, "at": "q = (0, 1/23, 0)", "equivalent_wavevectors": 2, "frequency_cm-1": 30, "speed_km_per_s": 5.5, "lifetime_ps": 29, "percent_of_heat": 0.8}, {"branch": 3, "at": "q = (1/13, 2/23, 1/13)", "equivalent_wavevectors": 8, "frequency_cm-1": 68, "speed_km_per_s": 5.0, "lifetime_ps": 10, "percent_of_heat": 0.6}], "heat_capacity_weighted_anharmonic_linewidth_percent_of_frequency": 1.1, "cubic_forces_at_classical_thermal_displacements_percent_of_harmonic": 20, "four_phonon_percent_of_heat_carrying_phonons_scattering": 17, "tunnelling_percent_of_conductivity": 1}, "structure": {"cell": {"a": 4.476, "b": 2.729, "c": 4.952}, "sites": [["Mo", "2e", 0.25, 0, 0.1623], ["Pt", "2f", 0.25, 0.5, 0.6632]], "relaxed_in": "r²SCAN", "starting_structure": "a calculated one from the Materials Project"}, "ground_state": {"method": "r²SCAN", "program": "dft", "energy_above_hull_meV_per_atom": 0, "magnetic_order": "none"}, "notes_on_the_results": {"notes": ["The conductivity would be 29% higher without four-phonon scattering, and 5% lower in the relaxation-time approximation.", "Our own correction for the longest sound waves, which phono3py's mesh samples poorly, gives 5% of the conductivity.", "A separate calculation of its harmonic spectrum, by frozen waves, found no imaginary mode at its own wavevectors."]}, "run_times": {"this_property": ["Drawing of randomly displaced supercells: 1 s on 4 vCPUs (AMD EPYC).", "r²SCAN single point, 116 runs: from 10 s (16 atoms, 81 k-points) to 2.2 min (32 atoms, 128 k-points) on 16 vCPUs, summing to 62 min.", "r²SCAN single point, 16 runs (16 atoms): from 29 s (75 k-points) to 37 s (80 k-points) on 4 vCPUs (AMD EPYC), summing to 8.7 min.", "phono3py and FourPhonon, phonon Boltzmann transport with three-phonon scattering and randomly sampled four-phonon processes, after a fit of force constants to given forces (4 atoms, 3,887 three-phonon q-points): 8.8 min on 16 vCPUs (AMD EPYC).", "Together these used 19 vCPU-hours."]}}